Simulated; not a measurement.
{"formula": "Na2ZnSn2S6", "space_group": "Fdd2", "property": "a U for most anions' p and metals' d shells, and the gap", "method": {"name": "ACBN0, starting from the crystal as relaxed in r²SCAN+rVV10", "program": "Octopus 16.4; Quantum ESPRESSO 7.5", "run_in": "PBEsol+U by ACBN0", "as_run": ["Octopus calculated a U, less its J, for each shell below, from its own orbitals and occupations by ACBN0, self-consistently in PBEsol, without spin or spin–orbit coupling and with no atom moved."], "by_quantity": ["band gap: PBEsol with ACBN0's U's"], "in_general": "ACBN0 gives most anions' p shells and most metals' filled or filling d shells a U, from their Hartree–Fock energy, self-consistently in PBEsol without spin–orbit coupling. Its orbitals aren't orthogonalised, which can change gaps by 1 eV. A magnet starts from its ground state's order, and its orbitals' states aren't searched. On 67 crystals, four magnetic, our tests missed measured gaps by 0.5 eV on average, and by up to 2.4. Octopus calculates the U's and the bands, and Quantum ESPRESSO checks the gap with the same U's. Our own scripts read the gaps from them."}, "notes": ["Octopus calculated a U, less its J, for each shell below, from its own orbitals and occupations by ACBN0, self-consistently in PBEsol, without spin or spin–orbit coupling and with no atom moved.", "The band edges were sought on the k-mesh, and at the ground state's own edges and nearest valleys."], "values": {"band_gap_by_ACBN0_in_eV": 2.69, "mean_U_of_the_most_electronegative_anion's_p_shell_by_ACBN0_in_eV": 4.8}, "structure": {"cell": {"a": 13.008, "b": 23.448, "c": 7.241}, "sites": [["Na", "16b", 0.0785, 0.2005, 0], ["Zn", "8a", 0, 0, 0.2376], ["Sn", "16b", 0.1225, 0.1111, 0.5143], ["S", "16b", 0.0372, 0.4208, 0.5545], ["S", "16b", 0.0547, 0.3629, 0.0762], ["S", "16b", 0.1044, 0.2648, 0.6724]], "relaxed_in": "r²SCAN+rVV10", "starting_structure": "a measured one from the Crystallography Open Database"}, "notes_on_the_results": {"notes": ["Hubbard U: Sn 4d 17.13, Zn 3d 8.94, S1 3p 4.80, S2 3p 4.85 and S3 3p 4.77 eV. No other shell gets one. A state counts towards a U by its share on that shell, so the U is smaller, often by half, where the shell's band mixes with another.", "Band gap: those U's give 2.69 eV (Quantum ESPRESSO, which checks it, gives 2.72 eV). It is direct. In plain PBEsol, on the same structure, the gap is 1.70 eV."]}, "run_times": {"this_calculation": ["Octopus, PBEsol ACBN0 self-consistent DFT+U ground state with a second run without U (22 atoms, 2×2×2 k-mesh, 44×72×44 real-space grid): 1.7 h on 16 vCPUs (AMD EPYC)."]}}